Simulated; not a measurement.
{"formula": "Sr2ZnSbP", "space_group": "Cmc2_1", "property": "orbital make-up of the electronic states", "method": {"name": "r²SCAN+rVV10, with Löwdin's projections of the states", "program": "our DFT code", "known_error": "In our tests on 61 crystals, our DFT code and VASP agreed within 0.05 eV on a centre and 1 point on a share nine times in ten, but another choice of orbitals often changes a share by 10 to 60% of itself, and typically moves a centre by 0.1 eV, or by 0.3 for an early metal's d and 0.7 for a metal's p."}, "notes": ["Our DFT code projects the states on free atoms' orbitals, made orthogonal by Löwdin's method, and our own script averages over energy, so counts and shares are approximate.", "A shell's centre is the mean energy of the middle 80% of its filled states, over all its element's atoms, and its marks are the means around their 10% and 90% points. Its count includes its share of the bonds, so a formally empty shell has one too.", "In our tests against measurement (in arXiv:1505.05245 and arXiv:2007.11150), r²SCAN put the d states of Zn and Cd 1.6 to 3.2 eV too high.", "Energies are from the valence-band top, and states are counted down to −17 eV. A shell may have gaps between its marks, so its centre is a mean and needn't be a level. Weight in a distant band can pull a mark far out, and the centre too.", "The shares of the highest filled and the lowest empty state are means over any states that are degenerate with them. Those within 0.3 eV can differ, since a flatter band nearby can outweigh that state.", "The rest of the states lies in shells that aren't named, such as most elements' outer s, or in no orbital, as between the atoms. Most metals' empty p shells aren't projected on, so their neighbours' counts and shares take in part of that weight.", "The empty d shell of Sr is projected on for the shares, and not for the counts.", "The d shell of Sr is wide enough to take in part of the neighbours' states, so its weight in the filled states can be too high.", "These states are calculated without spin–orbit coupling, which would split Sb 5p."], "caution": "The crystal's structure or ground state is in some doubt; see the notes after the results.", "values": {"filled_shells": {"Zn 3d": {"electrons_per_atom": 10.0, "centre_eV": -7.49, "lower_mark_eV": -7.7, "upper_mark_eV": -7.3}, "Sb 5s": {"electrons_per_atom": 1.8, "centre_eV": -9.19, "lower_mark_eV": -9.9, "upper_mark_eV": -5.9}, "Sb 5p": {"electrons_per_atom": 4.8, "centre_eV": -2.1, "lower_mark_eV": -4.2, "upper_mark_eV": -1.1}, "P 3p": {"electrons_per_atom": 4.9, "centre_eV": -1.97, "lower_mark_eV": -3.7, "upper_mark_eV": -1.1}}, "shares_within_0.3_eV_of_the_valence_band_top_percent": {"Sb 5p": 47, "P 3p": 41, "Sr 4d": 6, "Zn 3d": 2, "the rest": 4}, "shares_within_0.3_eV_of_the_conduction_band_bottom_percent": {"Sr 4d": 71, "P 3p": 4, "Sb 5p": 3, "the rest": 22}, "shares_of_the_highest_filled_state_percent": {"Sb 5p": 50, "P 3p": 44, "Zn 3d": 2, "the rest": 3}, "shares_of_the_lowest_empty_state_percent": {"Sr 4d": 73, "P 3p": 4, "Sb 5p": 1, "the rest": 22}}, "structure": {"cell": {"a": 4.351, "b": 18.385, "c": 7.192}, "sites": [["Sr", "4a", 0, 0.0115, 0], ["Sr", "4a", 0, 0.1925, 0.2413], ["Zn", "4a", 0, 0.3741, 0.0696], ["Sb", "4a", 0, 0.1657, 0.7455], ["P", "4a", 0, 0.4282, 0.7765]], "relaxed_in": "r²SCAN+rVV10", "starting_structure": "a calculated one, made by putting other elements into a structure from the Materials Project or the Crystallography Open Database and relaxing it with the learned potential PET-OMat"}, "ground_state": {"method": "r²SCAN+rVV10", "program": "our DFT code", "energy_above_hull_meV_per_atom": 0, "magnetic_order": "none"}, "notes_on_the_results": {"notes": ["The remaining notes are on the crystal's structure and ground state.", "In r²SCAN+rVV10, a gap as narrow as this crystal's is often half the real one, or less."]}, "run_times": {"this_property": ["Our DFT code, r²SCAN+rVV10 single point with density of states, 2 runs (10 atoms, 196 k-points, 1,352-point k-mesh for the density of states): 63 to 71 s each on 16 vCPUs (AMD EPYC).", "Of these, the runs added for the analysis of the shells (methods run: r²SCAN+rVV10) used 17 vCPU-minutes.", "Of these, the runs added for the analysis of the band edges (methods run: r²SCAN+rVV10) used 19 vCPU-minutes.", "A calculation may also rest on runs that weren't added for it."]}}